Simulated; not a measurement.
{"formula": "Mg2Ir5GeB2", "space_group": "P4/mbm", "property": "surface energy and work function", "of": {"face": "(2 1 0)", "terminations": ["Ir2B2, with Ir at 0.28 Å beneath it as cut", "Mg, with Mg at 0.63 Å and Ir3Ge at 0.74 Å beneath it as cut"]}, "method": {"name": "r²SCAN on a slab", "program": "dft", "known_error": "In our r²SCAN tests, work functions were 0.2 eV too low on average and up to 0.7 (37 faces of 16 crystals), and five elements' mean surface energies within 21% of measurement; compounds' are untested."}, "notes": ["The surface stress is rough: in our test on one face of a metal, it went from 0.8 to 1.9 N/m with the mesh and the thickness.", "The cut breaks 22.8 Mg–Ir (2.75 to 2.94 Å), 13.0 Ir–Ir (2.78 to 2.99 Å), 9.8 Ir–Ge (2.57 Å), 9.8 Mg–B (2.66 to 2.86 Å) and 6.5 Ir–B (2.17 to 2.21 Å) bonds per nm², for the two new faces together.", "The slab's two sides differ, so its energy and stress are their means, and any pair of numbers is in the order of the terminations.", "The slab is bare and stoichiometric. A learned potential (PET-OMat) chose its cut and starting positions, from which r²SCAN relaxed it, with its middle held. A reconstruction may have been missed, and no other thickness was tried.", "The values leave out spin–orbit coupling."], "caution": "Some of these results are doubtful; see the notes after them.", "values": {"mean_surface_energy_J_per_m2": 2.18, "work_function_eV": [5.21, 4.52], "mean_tensile_surface_stress_averaged_over_directions_N_per_m": 2.0, "outer_atoms_move_out_from_slab_middle_A": [{"Ir": -0.23, "B": {"least": -0.37, "greatest": -0.26}}, {"Mg": -0.18}]}, "structure": {"cell": {"a": 9.407, "c": 2.92}, "sites": [["Mg", "4g", 0.175, 0.675, 0], ["Ir", "2c", 0, 0.5, 0.5], ["Ir", "8j", 0.0727, 0.213, 0.5], ["Ge", "2a", 0, 0, 0], ["B", "4g", 0.375, 0.875, 0]], "relaxed_in": "r²SCAN", "starting_structure": "a calculated one from the Materials Project", "slab": {"atoms": 60, "thickness_A": 12.6, "surface_cell": {"a": 2.92, "b": 21.03, "gamma": 90.0}}}, "ground_state": {"method": "r²SCAN", "program": "dft", "energy_above_hull_meV_per_atom": 0, "magnetic_order": "none"}, "notes_on_the_results": {"notes": ["The final run leaves forces of up to 0.23 eV/Å, so the slab isn't fully relaxed.", "Another cut of this face gives 2.12 J/m², as the mean of its two sides."]}, "run_times": {"this_property": ["The learned potential PET-OMat, first guess at the structure, which DFT may not use (20 atoms): 10 s on 4 vCPUs (Intel Xeon).", "The learned potential PET-OMat, screening and relaxations of candidate slabs, 3 runs (at most 112 atoms): from 39 s (1 face) to 2.4 min (9 faces) on 16 vCPUs (AMD EPYC), summing to 4.0 min.", "r²SCAN relaxation in a fixed cell, 4 runs (cell with vacuum): from 73 s (40 atoms, 52 k-points, 4 steps) to 3.3 min (60 atoms, 26 k-points, 8 steps) on 16 vCPUs (AMD EPYC), summing to 8.2 min.", "r²SCAN single point, 7 runs: from 41 s (20 atoms, 798 k-points) to 2.0 min (60 atoms, 57 k-points, cell with vacuum) on 16 vCPUs (AMD EPYC), summing to 9.8 min.", "Together these used 5.9 vCPU-hours.", "These runs were for 4 cuts of its faces together."]}}